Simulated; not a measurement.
{"formula": "TlAlSe2", "space_group": "I4/mcm", "property": "quasiparticle band gap", "method": {"name": "G₀W₀ from r²SCAN, without phonons or spin–orbit coupling, but for the values that name the coupling", "program": "dft", "known_error": "In our tests on nine simple compounds of Tl, Pb or Bi, G₀W₀ from r²SCAN was 0.3 eV too wide on average with spin–orbit coupling."}, "notes": ["For the gap with spin–orbit coupling, each band edge is moved as the coupling moves it in r²SCAN.", "The DFT code gives the quasiparticle levels, and our own scripts extrapolate them in plane waves and k-points and interpolate them onto a denser mesh of k-points.", "Coordinates of k are in the reciprocal axes of the conventional cell.", "The remaining notes are on the crystal's structure and ground state.", "The measured crystal that matches it was made under high pressure, and may be only metastable at normal pressure."], "caution": "Some of these results are doubtful; see the notes after them.", "structure": {"cell": {"a": 8.073, "c": 6.348}, "sites": [["Tl", "4a", 0, 0, 0.25], ["Al", "4b", 0, 0.5, 0.25], ["Se", "8h", 0.1593, 0.6593, 0]], "relaxed_in": "r²SCAN+rVV10", "starting_structure": "a calculated one from the Materials Project"}, "values": {"band_gap_eV": 1.55, "gap_type": "indirect, but nearly direct", "valence_top_at": "near k = (0, 0, 0.67)", "conduction_bottom_at": "zone-boundary point k = (1, 0, 0)", "least_direct_gap_eV": 1.6, "least_direct_gap_at": "zone-boundary point k = (1, 0, 0)", "numerical_error_eV": 0.11, "quasiparticle_weight_at_valence_top": 0.78, "quasiparticle_weight_at_conduction_bottom": 0.81, "gap_between_the_same_states_in_r²SCAN_eV": 0.84, "gap_between_the_same_states_with_bare_exchange_eV": 5.2, "band_gap_with_spin_orbit_eV": 1.35, "least_direct_gap_with_spin_orbit_eV": 1.39}, "ground_state": {"method": "r²SCAN+rVV10", "program": "dft", "energy_above_hull_meV_per_atom": 0, "band_gap_eV": 0.81, "band_gap_with_spin_orbit_eV": 0.61, "magnetic_order": "none"}, "notes_on_the_results": {"notes": ["G₀W₀ starts from r²SCAN without rVV10, whose gap on this structure is 0.84 eV.", "Other k-points, in another valley or along a flat band, lie so near an edge in energy that whether the gap is direct is too close to tell. Taken at face value, the valence band is 0.05 eV lower at the zone-boundary point k = (1, 0, 0) than at a point near k = (0, 0, 0.67).", "On 125 k-points, with the screening and the empty bands cut off at 100 eV, G₀W₀'s gap is an unconverged 1.32 eV. Extrapolating the mesh, from 45 and 125 points, changes that by −0.02 eV. Extrapolating the basis, by runs with harder PAW files and cutoffs of up to 260 eV on a coarser mesh, and by a remainder that is fitted to higher cutoffs in small cells, changes it by +0.25 eV. An edge lies between the mesh's points, where the correction is interpolated. The numerical error is about ±0.11 eV, mostly from carrying the basis's effect from the coarser mesh to the edge states."]}, "run_times": {"this_property": ["G₀W₀@r²SCAN quasiparticle energies with their ground state, 5 runs (8 atoms): from 11 s (3 k-points, 518 bands, 100 eV screening cutoff) to 94 s (3 k-points, 2,033 bands, 260 eV screening cutoff) on 4 vCPUs (Intel Xeon), summing to 3.4 min.", "G₀W₀@r²SCAN quasiparticle energies with their ground state (8 atoms, 5×5×5 k-mesh, 518 bands, 100 eV screening cutoff): 32 s on 16 vCPUs (Intel Xeon).", "r²SCAN+rVV10 single point with band energies, 2 runs (8 atoms, 5×5×5 k-mesh): 11 s (bands at 1 k-point) and 14 s (bands at 24 k-points) on 4 vCPUs (Intel Xeon).", "r²SCAN single point, 2 runs (8 atoms): 7 s (45 k-points) and 10 s (192 k-points) on 4 vCPUs (AMD EPYC).", "r²SCAN single point with band energies, 3 runs (8 atoms, 5×5×5 k-mesh): from 7 s (bands at 17 k-points) to 18 s (bands at 96 k-points) on 4 vCPUs (AMD EPYC), summing to 33 s.", "r²SCAN+SOC single point with band energies (8 atoms, 96 k-points, with a search for the band edges over many further k-points): 16 s on 16 vCPUs (Intel Xeon).", "r²SCAN single point with band energies (8 atoms, 5×5×5 k-mesh, bands at 1 k-point): 10 s on 4 vCPUs (Intel Xeon).", "Together these used 32 vCPU-minutes."]}}